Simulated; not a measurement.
{"material": "I-4 Ni₃P(110) on Fm-3m Al(100)", "family": "joints between two conductors", "design": {"substrate": "Al", "film": "Ni3P", "fit": 1}, "method": "One abrupt interface between two stoichiometric slabs in vacuum, at 0 K, with the film strained to the substrate. Indices are on the axes of each space group's standard setting. Each crystal was relaxed beforehand in r²SCAN+rVV10 in VASP. The learned potential PET-MAD ranked its faces and endings, and with D3 chose the arrangement, and but for magnetic metals and some other magnets set the film's thinning and inner displacements and each slab's far face, which DFT holds as they are. r²SCAN+rVV10 in our DFT code (PAW, 480 eV, dipole correction) relaxed up to 6 Å on each side of the interface, and the same atoms of each slab alone, for up to three pairs of endings. The values are those of the pair with the highest work of separation less the cost of its two cuts, which is the potential's less what the bare slabs gain in DFT.", "check_against_measurements": {"summary": "The works were compared with published values for 30 pairs. The 6 pairs of solid elements, whose values rest on estimated surface energies, were 0.27 J/m² off (root mean square), but the 24 of a metal on a carbide, nitride or boride, mostly measured as liquid drops and then raised by 28% (the median by which the solid metals' calculated surface energies exceed their liquids' measured surface tensions), were 1.3 J/m² too high on average, and their differences hardly beat predicting none (1.15 against 1.26 J/m²). The work functions of 41 faces, nearly all of elements, were 0.31 eV off, and 0.11 eV too low on average. Works between other compounds, and the distance, are unchecked. About a fifth of the library was added after this comparison: most of its magnets, ordered alloys and semimetals, every crystal of over 24 atoms, and those with Pr, Nd or a noble gas.", "properties": {"work of separation": {"bar": "missed, with an error in a change of 1.18 J/m², against a bar of 0.45 and 1.44 for predicting no change", "least_change_taken_as_resolved": "1.45 J/m²"}, "contact potential": {"bar": "missed, with an error in a change of 0.41 eV, against a bar of 0.30 and 0.82 for predicting no change", "least_change_taken_as_resolved": "0.45 eV"}}}, "warnings": ["Nothing tests how far the two crystals would react in time, or whether this interface could be grown. Other faces, endings or oxygen contents can give very different values."], "substrate": {"formula": "Al", "space_group": "Fm-3m", "lattice_lengths_A": [3.978, 3.978, 3.978], "face": "(100)", "cells_in_the_ending": 1, "outer_planes_before_relaxing": "Al, Al at 2.0 Å", "bare_work_function_eV": 4.36}, "film": {"formula": "Ni3P", "space_group": "I-4", "lattice_lengths_A": [8.844, 8.844, 4.317], "face": "(110)", "cells_in_the_ending": 1, "outer_planes_before_relaxing": "Ni₂, NiP at 0.4 Å, P at 1.0 Å, Ni at 1.3 Å", "on_the_relaxed_bare_face": "each element's outermost atom lies at a depth of 0.0 Å for Ni and 0.1 Å for P", "note": "The lattice lengths are the unstrained crystal's, and the bare levels the strained film's.", "bare_work_function_eV": 4.88}, "fit": "3 cells of Ni₃P(110) on 10 of Al(100), with [1-1-3] along [01-2], in 79.1 Å² and 156 atoms; the film is strained by +0.6% and −2.9% in the plane and +1.6% along its normal", "values": {"work_of_separation_J_per_m2": 2.88, "shortest_distance_across_A": 2.29, "contact_potential_eV": 0.52}, "standard_errors": {}, "definitions": {"work_of_separation_J_per_m2": "The energy to part the interface into two relaxed slabs, with the film still strained.", "shortest_distance_across_A": "The shortest distance between an atom of the substrate and one of the film.", "contact_potential_eV": "The film's work function less the substrate's, on the bare faces that join."}, "search": ["the learned potential PET-MAD, with D3's dispersion, relaxed 32 placings, and has a work of separation of 3.04 J/m² for this one", "Ni₃P ends, before relaxing and in one cell of its face, in Ni₂, NiP at 0.4 Å, P at 1.0 Å, Ni at 1.3 Å"], "other_endings": [], "bonding": "shortest distance across 2.29 Å (Ni–Al, the film's atom first); contacts within 1.17 times their covalent radii and 0.7 Å of both atoms' shortest: Ni–Al 31.6 per nm² at 2.29–2.74 Å, P–Al 3.8 per nm² at 2.56–2.61 Å", "structure": {"cell_A": [[2.813, 8.438, 0.0], [-8.438, 2.813, 0.0], [0.0, 0.0, 38.4]], "symbols": "Al Al Al Al Al Al Al Al Al Al Al Al Al Al Al Al Al Al Al Al Al Al Al Al Al Al Al Al Al Al Al Al Al Al Al Al Al Al Al Al Al Al Al Al Al Al Al Al Al Al Al Al Al Al Al Al Al Al Al Al Ni Ni P Ni P Ni Ni Ni Ni Ni Ni P Ni P Ni Ni Ni Ni P Ni P Ni Ni Ni Ni Ni Ni P Ni P Ni Ni Ni Ni P Ni P Ni Ni Ni Ni Ni Ni P Ni P Ni Ni Ni Ni P Ni P Ni Ni Ni Ni Ni Ni P Ni P Ni Ni Ni Ni P Ni P Ni Ni Ni Ni Ni Ni P Ni P Ni Ni Ni Ni P Ni P Ni Ni Ni Ni Ni Ni P Ni P Ni Ni", "substrate_atoms": 60, "positions_from_the_learned_potential_A": [[-4.22, 4.22, 7.7], [-5.63, 2.81, 9.73], [-4.22, 4.22, 11.74], [-5.62, 2.8, 13.75], [-4.24, 4.17, 15.76], [-5.45, 3.02, 18.16], [-4.22, 7.03, 7.7], [-5.63, 5.62, 9.73], [-4.22, 7.03, 11.74], [-5.62, 5.63, 13.74], [-4.21, 7.09, 15.68], [-5.58, 5.8, 17.58], [-4.22, 9.84, 7.7], [-5.63, 8.44, 9.73], [-4.22, 9.84, 11.74], [-5.63, 8.48, 13.75], [-4.22, 9.85, 15.81], [-5.76, 8.55, 17.97], [-1.41, 4.22, 7.7], [-2.82, 2.81, 9.73], [-1.41, 4.22, 11.74], [-2.81, 2.8, 13.71], [-1.44, 4.19, 15.67], [-2.8, 2.63, 17.62], [-1.41, 7.03, 7.7], [-2.82, 5.62, 9.73], [-1.41, 7.03, 11.74], [-2.83, 5.63, 13.75], [-1.4, 7.06, 15.74], [-2.9, 5.57, 17.6], [-1.41, 9.84, 7.7], [-2.82, 8.44, 9.73], [-1.41, 9.84, 11.74], [-2.81, 8.44, 13.7], [-1.42, 9.84, 15.7], [-2.76, 8.47, 17.64], [-7.03, 4.22, 7.7], [2.81, 8.44, 9.73], [-7.03, 4.22, 11.74], [-8.43, 2.81, 13.75], [-6.98, 4.18, 15.73], [-8.32, 2.92, 17.74], [1.4, 4.22, 7.7], [-0.0, 2.81, 9.73], [1.41, 4.22, 11.74], [0.02, 2.8, 13.77], [-6.99, 7.1, 15.71], [0.07, 2.84, 17.52], [1.4, 7.03, 7.7], [-0.0, 5.62, 9.73], [1.41, 7.03, 11.74], [-0.01, 5.63, 13.74], [1.4, 7.06, 15.82], [-0.17, 5.54, 17.61], [-1.41, 1.4, 7.7], [-0.0, 8.44, 9.73], [-1.41, 1.41, 11.74], [0.01, 8.42, 13.76], [-1.42, 1.36, 15.73], [0.24, 8.09, 18.3], [-5.57, 8.6, 30.7], [1.11, 3.86, 30.69], [-5.22, 6.43, 30.53], [-1.42, 3.73, 30.42], [-1.85, 5.85, 30.09], [0.28, 5.7, 29.58], [-5.88, 9.72, 28.59], [-6.11, 7.28, 28.56], [0.2, 3.42, 28.24], [-1.87, 4.72, 28.11], [0.53, 5.88, 27.21], [-4.87, 6.82, 26.87], [-5.42, 8.88, 26.26], [-1.44, 6.03, 26.34], [-6.89, 6.93, 25.94], [-1.06, 3.87, 25.89], [-4.78, 6.69, 24.59], [0.04, 5.72, 24.58], [-6.27, 8.31, 24.17], [-2.41, 5.73, 24.2], [-1.09, 4.06, 23.6], [1.1, 3.84, 23.29], [-4.94, 7.85, 22.42], [1.4, 6.4, 22.29], [-0.71, 5.38, 21.91], [-0.93, 2.87, 21.81], [-6.87, 6.85, 20.95], [-5.7, 8.67, 20.57], [-4.26, 7.02, 19.4], [-0.4, 4.18, 20.05], [0.73, 6.01, 19.67], [-1.86, 5.83, 19.64], [-3.69, 4.85, 30.7], [-5.45, 2.92, 30.69], [-3.34, 2.68, 30.53], [-7.98, 2.79, 30.42], [0.03, 2.1, 30.09], [-6.28, 4.76, 29.58], [-4.0, 5.97, 28.59], [-4.23, 3.53, 28.56], [-6.36, 2.48, 28.24], [0.01, 0.97, 28.11], [-6.03, 4.94, 27.21], [-3.0, 3.07, 26.87], [-3.54, 5.13, 26.26], [0.43, 2.28, 26.34], [-5.02, 3.18, 25.94], [-7.62, 2.93, 25.89], [-2.9, 2.96, 24.58], [-6.52, 4.76, 24.58], [-4.39, 4.54, 24.15], [-0.53, 1.98, 24.21], [-7.66, 3.08, 23.61], [-5.47, 2.9, 23.23], [-3.05, 4.13, 22.37], [-5.16, 5.43, 22.27], [-7.29, 4.44, 21.98], [-4.66, 10.31, 21.79], [-4.95, 3.04, 20.83], [-3.87, 5.0, 20.49], [-2.49, 3.34, 19.87], [-7.06, 3.27, 20.17], [-5.92, 5.04, 19.71], [-0.13, 2.0, 19.66], [-1.82, 1.1, 30.7], [-0.76, 7.61, 30.69], [1.34, 7.37, 30.53], [-3.3, 7.48, 30.42], [-3.72, 9.6, 30.09], [-1.6, 9.45, 29.58], [-2.13, 2.22, 28.59], [0.45, 8.22, 28.56], [-1.67, 7.17, 28.24], [-3.74, 8.47, 28.11], [-1.34, 9.63, 27.21], [1.69, 7.76, 26.87], [-1.67, 1.38, 26.26], [-3.32, 9.78, 26.34], [-0.33, 7.87, 25.94], [-2.93, 7.62, 25.89], [1.79, 7.64, 24.58], [-1.83, 9.46, 24.58], [0.3, 9.24, 24.16], [-4.27, 9.48, 24.22], [-2.96, 7.78, 23.6], [-0.78, 7.59, 23.23], [1.63, 8.82, 22.38], [-3.29, 1.72, 22.3], [-2.57, 9.12, 21.93], [-2.87, 6.62, 21.74], [-0.35, 7.85, 20.84], [-2.08, 1.27, 20.54], [2.15, 8.0, 19.92], [-2.37, 8.01, 20.11], [-1.24, 9.73, 19.29], [-3.94, 9.61, 19.43]], "relaxed_positions_A": [[-4.22, 4.22, 7.7], [-5.63, 2.81, 9.73], [-4.22, 4.22, 11.74], [-5.61, 2.8, 13.71], [-4.25, 4.18, 15.77], [-5.42, 3.02, 18.17], [-4.22, 7.03, 7.7], [-5.63, 5.62, 9.73], [-4.22, 7.03, 11.74], [-5.62, 5.64, 13.72], [-4.19, 7.07, 15.68], [-5.6, 5.8, 17.58], [-4.22, 9.84, 7.7], [-5.63, 8.44, 9.73], [-4.22, 9.84, 11.74], [-5.63, 8.48, 13.72], [-4.23, 9.84, 15.8], [-5.76, 8.57, 17.98], [-1.41, 4.22, 7.7], [-2.82, 2.81, 9.73], [-1.41, 4.22, 11.74], [-2.81, 2.79, 13.7], [-1.45, 4.21, 15.67], [-2.8, 2.58, 17.62], [-1.41, 7.03, 7.7], [-2.82, 5.62, 9.73], [-1.41, 7.03, 11.74], [-2.84, 5.63, 13.72], [-1.39, 7.08, 15.76], [-2.92, 5.54, 17.61], [-1.41, 9.84, 7.7], [-2.82, 8.44, 9.73], [-1.41, 9.84, 11.74], [-2.82, 8.44, 13.67], [-1.46, 9.86, 15.68], [-2.75, 8.47, 17.66], [-7.03, 4.22, 7.7], [2.81, 8.44, 9.73], [-7.03, 4.22, 11.74], [-8.42, 2.81, 13.74], [-6.99, 4.17, 15.73], [-8.32, 2.93, 17.74], [1.4, 4.22, 7.7], [-0.0, 2.81, 9.73], [1.41, 4.22, 11.74], [0.02, 2.81, 13.75], [-6.97, 7.09, 15.71], [0.06, 2.84, 17.48], [1.4, 7.03, 7.7], [-0.0, 5.62, 9.73], [1.41, 7.03, 11.74], [-0.02, 5.63, 13.74], [1.4, 7.05, 15.82], [-0.16, 5.53, 17.59], [-1.41, 1.4, 7.7], [-0.0, 8.44, 9.73], [-1.41, 1.41, 11.74], [-0.0, 8.41, 13.73], [-1.45, 1.36, 15.71], [0.19, 8.07, 18.3], [-5.58, 8.61, 30.74], [1.1, 3.86, 30.73], [-5.23, 6.44, 30.57], [-1.43, 3.73, 30.46], [-1.86, 5.85, 30.13], [0.27, 5.7, 29.62], [-5.89, 9.72, 28.63], [-6.12, 7.28, 28.6], [0.19, 3.42, 28.28], [-1.88, 4.73, 28.15], [0.53, 5.88, 27.25], [-4.88, 6.83, 26.91], [-5.43, 8.88, 26.3], [-1.45, 6.03, 26.38], [-6.9, 6.93, 25.98], [-1.07, 3.87, 25.93], [-4.78, 6.69, 24.61], [0.03, 5.72, 24.6], [-6.27, 8.31, 24.19], [-2.41, 5.73, 24.22], [-1.09, 4.04, 23.62], [1.1, 3.83, 23.31], [-4.94, 7.84, 22.44], [1.4, 6.4, 22.29], [-0.72, 5.38, 21.93], [-0.93, 2.87, 21.8], [-6.87, 6.85, 20.99], [-5.69, 8.66, 20.57], [-4.24, 7.03, 19.41], [-0.41, 4.18, 20.07], [0.73, 6.0, 19.67], [-1.86, 5.85, 19.64], [-3.7, 4.86, 30.74], [-5.46, 2.92, 30.73], [-3.35, 2.68, 30.57], [-7.99, 2.79, 30.46], [0.02, 2.1, 30.13], [-6.29, 4.76, 29.62], [-4.01, 5.97, 28.63], [-4.24, 3.53, 28.6], [-6.37, 2.48, 28.28], [-0.0, 0.98, 28.15], [-6.04, 4.94, 27.25], [-3.01, 3.08, 26.91], [-3.55, 5.13, 26.3], [0.42, 2.28, 26.38], [-5.03, 3.18, 25.98], [-7.63, 2.94, 25.93], [-2.9, 2.96, 24.6], [-6.52, 4.76, 24.61], [-4.39, 4.55, 24.18], [-0.53, 1.98, 24.23], [-7.66, 3.08, 23.63], [-5.46, 2.9, 23.26], [-3.06, 4.13, 22.4], [-5.16, 5.42, 22.29], [-7.3, 4.44, 22.0], [-4.67, 10.32, 21.79], [-4.95, 3.05, 20.87], [-3.85, 4.99, 20.52], [-2.49, 3.34, 19.85], [-7.05, 3.28, 20.19], [-5.9, 5.04, 19.72], [-0.12, 2.02, 19.63], [-1.83, 1.11, 30.74], [-0.77, 7.61, 30.73], [1.34, 7.37, 30.57], [-3.31, 7.48, 30.46], [-3.73, 9.6, 30.13], [-1.61, 9.45, 29.62], [-2.14, 2.22, 28.63], [0.44, 8.22, 28.6], [-1.68, 7.17, 28.28], [-3.75, 8.48, 28.15], [-1.35, 9.63, 27.25], [1.68, 7.76, 26.91], [-1.68, 1.38, 26.3], [-3.33, 9.78, 26.38], [-0.34, 7.87, 25.98], [-2.94, 7.62, 25.93], [1.78, 7.64, 24.6], [-1.83, 9.46, 24.6], [0.3, 9.24, 24.18], [-4.28, 9.47, 24.23], [-2.96, 7.77, 23.63], [-0.77, 7.59, 23.25], [1.62, 8.81, 22.4], [-3.29, 1.71, 22.31], [-2.58, 9.13, 21.97], [-2.86, 6.61, 21.75], [-0.33, 7.85, 20.87], [-2.05, 1.27, 20.55], [2.15, 7.99, 19.89], [-2.37, 8.02, 20.15], [-1.24, 9.73, 19.32], [-3.94, 9.63, 19.43]], "largest_force_eV_per_A": 0.01}, "run_times": ["structure search with the learned potential PET-MAD and D3 (156 atoms): 206 s on 16 vCPUs (AMD EPYC).", "r²SCAN+rVV10 relaxation of a slab in our DFT code, 3 runs (60 to 156 atoms): 25 to 193 s each on 16 vCPUs (AMD EPYC).", "r²SCAN+rVV10 single point of a slab in our DFT code, 3 runs (60 to 156 atoms): 20 to 391 s each on 16 vCPUs (AMD EPYC, Intel Xeon)."]}